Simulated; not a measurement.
{"material": "Nb₃In on Si(111)", "family": "metallic compounds on silicon and germanium", "design": {"semiconductor": "Si", "face": "(111)", "contact": "Nb3In"}, "name": "Nb₃In on Si(111)", "semiconductor": "Si", "semiconductor_face": "(111)", "contact": "Nb3In", "contact_structure": "relaxed from COD 1538629", "contact_space_group": "Pm-3n", "spin": "none, so any magnetic order is left out", "terminating_element": null, "segregated_element": null, "method": "Periodic cells of alternating semiconductor and contact, each with two interfaces and its own orientation of the contact, which takes the strain. The learned potential PET-MAD chose each cell's endings and arrangement. Our DFT code then relaxed all but the semiconductor's middle in r²SCAN (PAW, 480 eV). A barrier joins r²SCAN's Fermi level to the bulk's HSE06 band edges through the electrostatic potential in that middle, with spin–orbit coupling in the valence edge. It and the interface energy are means of the cell's two interfaces. The interface energy is against the bulk semiconductor and the strained contact, whose strain energy is the learned potential's, at the chemical potentials given, which are in the middle of any range that is left free, and against the pure element for any added atoms. That with no reservoir has each cell at the potentials that favour it least, of those that the two crystals allow. A relaxation has settled once its forces are under 0.12 eV/Å and the next step promises under 0.03 eV, or once they are under 0.35 eV/Å and two steps have gained under 0.03 eV.", "check_against_measurements": {"summary": "This method failed its comparison with measurements on such contacts. Against published barriers of 12 compound contacts on Si and Ge, half of them sputtered nitrides and most with one reading, it was 0.30 eV off (root mean square). The difference between two contacts was 0.36 eV off, which is worse than the 0.26 eV of predicting none, and had the right sign in only 7 of 18 pairs that differ by 0.2 eV or more. Three of the nitrides, including the worst miss, had an amorphous layer at the interface, which the calculation lacks, but it fails without them too. SiGe and interface energies are unchecked. So these values are this method's, and aren't known to be a real contact's.", "properties": {}}, "notes": ["every interface is clean and at 0 K; the search lets the outer 3 to 4 Å of each crystal mix, which for a reactive metal can take up most or all of the contact, as that may be only 11 Å thick", "the search is short and can miss the lowest arrangement, and the barriers have no image lowering or band bending", "the k-mesh is shifted to leave out the zone's centre, so states at a band's very edge aren't sampled; a negative barrier means that the Fermi level lies in the band, and its size is rough", "VASP supplied the band edges' small steps from the k-mesh to the true extrema, and the spin–orbit shift"], "caution": "Some of these results are doubtful; see the notes after them.", "electron_barrier_eV": 0.39, "hole_barrier_eV": 0.73, "hse06_band_gap_eV": 1.12, "interface_energy_J_per_m2": -0.15, "interface_energy_with_no_reservoir_J_per_m2": -0.11, "values_are": "means over the cells", "cells_without_a_result": 0, "barrier_standard_error_eV": 0.1, "barrier_standard_error_is": "from the 0.14 eV by which such a contact's cells usually scatter", "chemical_potentials_against_the_elements_eV": {"Si": 0.0, "Nb": -0.03, "In": -0.1}, "cells": [{"contact_face": "(111)", "contact_strains_percent": [2.5, 2.5], "area_angstrom2": 51.3, "formula": "In9Nb33Si62", "electron_barrier_eV": 0.36, "hole_barrier_eV": 0.76, "interface_energy_J_per_m2": -0.12, "depth_of_the_deepest_atom_whose_bonding_differs_from_the_bulks_angstrom": 4.0, "k_mesh": [4, 4, 1], "largest_force_eV_per_angstrom": 0.104, "relaxation_settled": true, "thickest_mixed_layer_angstrom": 2.4, "contact_atoms": 42, "contact_atoms_over_3.6_angstrom_from_the_semiconductors": 25, "structure_from_the_learned_potential": {"lattice_angstrom": [[7.693, 0.0, 0.0], [-3.846, 6.662, 0.0], [0.944, 0.225, 38.878]], "species": ["Nb", "Nb", "Nb", "In", "Nb", "Nb", "Nb", "In", "Nb", "Nb", "Nb", "Si", "Si", "Si", "Si", "Si", "Si", "Si", "Nb", "Si", "Si", "Si", "Si", "Si", "Si", "Si", "Si", "Si", "Si", "Si", "Si", "Si", "Si", "Si", "Si", "Si", "Si", "Si", "Si", "Si", "Si", "Si", "Si", "Si", "Si", "Si", "Si", "Si", "Si", "Si", "Si", "Si", "Si", "Si", "Si", "Si", "Si", "Si", "Si", "Si", "Si", "Si", "Si", "Si", "Si", "Si", "Si", "Nb", "Si", "Si", "Nb", "Si", "Si", "Si", "Si", "Si", "Nb", "Nb", "Nb", "In", "Nb", "Nb", "Nb", "In", "Nb", "Nb", "Nb", "In", "Nb", "Nb", "Nb", "In", "Nb", "Nb", "Nb", "In", "Nb", "Nb", "Nb", "In", "Nb", "Nb", "Nb", "In"], "cartesian_positions_angstrom": [[2.563, 5.222, -15.77], [3.411, 0.327, -15.739], [6.442, 2.042, -15.742], [1.565, 2.563, -14.868], [-3.262, 6.45, -14.29], [4.471, 3.079, -14.216], [-0.407, 4.733, -14.177], [5.445, 0.301, -13.615], [2.524, 0.788, -12.666], [2.576, 4.295, -12.605], [-0.292, 2.49, -12.425], [-2.424, 4.881, -12.385], [4.623, 2.389, -11.675], [0.143, 5.169, -11.641], [3.75, 6.661, -11.59], [1.874, 2.645, -10.723], [3.629, 0.598, -10.434], [-1.448, 3.627, -10.414], [3.807, 4.512, -10.077], [3.858, 6.623, -8.44], [1.886, 3.252, -8.362], [3.853, 0.082, -8.182], [-1.895, 3.345, -8.151], [0.045, 4.487, -7.483], [5.84, 1.087, -7.472], [1.875, 1.077, -7.447], [3.809, 4.443, -7.437], [1.923, 1.11, -5.104], [0.0, 4.442, -5.104], [5.77, 1.11, -5.104], [3.846, 4.442, -5.104], [3.846, 2.221, -4.318], [1.923, 5.552, -4.318], [0.0, 2.221, -4.318], [-1.923, 5.552, -4.318], [3.846, 2.221, -1.963], [1.923, 5.552, -1.963], [0.0, 2.221, -1.963], [-1.923, 5.552, -1.963], [-1.923, 3.331, -1.178], [-3.846, 6.662, -1.178], [1.923, 3.331, -1.178], [0.0, 6.662, -1.178], [-1.923, 3.331, 1.178], [-3.846, 6.662, 1.178], [1.923, 3.331, 1.178], [0.0, 6.662, 1.178], [0.0, 4.442, 1.963], [1.923, 1.11, 1.963], [3.846, 4.442, 1.963], [5.77, 1.11, 1.963], [0.0, 4.442, 4.318], [1.923, 1.11, 4.318], [3.846, 4.442, 4.318], [5.77, 1.11, 4.318], [1.923, 5.552, 5.104], [3.846, 2.221, 5.104], [-1.923, 5.552, 5.104], [0.0, 2.221, 5.104], [1.806, 5.564, 7.43], [-0.026, 2.336, 7.448], [3.759, 2.211, 7.464], [-1.985, 5.514, 7.486], [7.642, 0.089, 8.082], [5.692, 3.28, 8.301], [1.916, 3.361, 8.378], [3.723, -0.003, 8.399], [1.86, 5.911, 10.006], [5.422, 1.922, 10.306], [0.554, 0.229, 10.311], [-1.246, 5.058, 10.482], [2.38, 3.124, 10.734], [3.912, 4.993, 11.545], [-0.435, 2.871, 11.688], [3.97, 0.175, 11.742], [6.4, 0.428, 12.355], [1.605, 1.166, 12.402], [4.5, 2.776, 12.532], [1.386, 4.587, 12.645], [-1.382, 5.014, 13.567], [-0.364, 2.124, 14.193], [3.46, 5.53, 14.236], [4.482, 0.575, 14.281], [2.504, 2.757, 14.816], [0.674, 4.952, 15.714], [1.54, 0.086, 15.72], [5.356, 3.239, 15.718], [6.383, 0.534, 16.499], [0.575, 2.76, 17.166], [3.488, 4.446, 17.155], [3.507, 1.082, 17.169], [-1.332, 4.985, 17.92], [0.66, 0.554, 18.69], [1.534, 5.48, 18.689], [5.375, 2.258, 18.689], [2.523, 2.765, 19.432], [4.391, 4.976, 20.173], [3.501, 0.032, 20.171], [-0.328, 3.284, 20.171], [6.366, 0.547, 20.921], [4.477, 2.77, 21.687], [1.554, 1.062, 21.692], [1.531, 4.457, 21.691], [-1.323, 4.975, 22.391]]}, "structure_relaxed_in_r2scan": {"lattice_angstrom": [[7.693, 0.0, 0.0], [-3.846, 6.662, 0.0], [0.968, 0.163, 38.817]], "species": ["Nb", "Nb", "Nb", "In", "Nb", "Nb", "Nb", "In", "Nb", "Nb", "Nb", "Si", "Si", "Si", "Si", "Si", "Si", "Si", "Nb", "Si", "Si", "Si", "Si", "Si", "Si", "Si", "Si", "Si", "Si", "Si", "Si", "Si", "Si", "Si", "Si", "Si", "Si", "Si", "Si", "Si", "Si", "Si", "Si", "Si", "Si", "Si", "Si", "Si", "Si", "Si", "Si", "Si", "Si", "Si", "Si", "Si", "Si", "Si", "Si", "Si", "Si", "Si", "Si", "Si", "Si", "Si", "Si", "Nb", "Si", "Si", "Nb", "Si", "Si", "Si", "Si", "Si", "Nb", "Nb", "Nb", "In", "Nb", "Nb", "Nb", "In", "Nb", "Nb", "Nb", "In", "Nb", "Nb", "Nb", "In", "Nb", "Nb", "Nb", "In", "Nb", "Nb", "Nb", "In", "Nb", "Nb", "Nb", "In"], "cartesian_positions_angstrom": [[2.6, 5.268, -15.785], [3.412, 0.338, -15.74], [6.422, 2.088, -15.726], [1.555, 2.61, -14.89], [-3.268, 6.49, -14.287], [4.455, 3.09, -14.24], [-0.406, 4.763, -14.158], [5.427, 0.33, -13.594], [2.49, 0.831, -12.664], [2.574, 4.297, -12.631], [-0.292, 2.455, -12.442], [-2.432, 4.897, -12.402], [4.509, 2.379, -11.682], [0.208, 5.114, -11.658], [3.747, 6.65, -11.612], [1.798, 2.704, -10.732], [3.554, 0.463, -10.431], [-1.499, 3.506, -10.466], [3.824, 4.505, -10.117], [3.887, 6.639, -8.411], [1.92, 3.264, -8.359], [3.87, 0.087, -8.172], [-1.889, 3.369, -8.168], [0.058, 4.485, -7.488], [5.857, 1.106, -7.48], [1.892, 1.092, -7.441], [3.84, 4.497, -7.429], [1.923, 1.11, -5.104], [0.0, 4.442, -5.104], [5.77, 1.11, -5.104], [3.846, 4.442, -5.104], [3.846, 2.221, -4.318], [1.923, 5.552, -4.318], [0.0, 2.221, -4.318], [-1.923, 5.552, -4.318], [3.846, 2.221, -1.963], [1.923, 5.552, -1.963], [0.0, 2.221, -1.963], [-1.923, 5.552, -1.963], [-1.923, 3.331, -1.178], [-3.846, 6.662, -1.178], [1.923, 3.331, -1.178], [0.0, 6.662, -1.178], [-1.923, 3.331, 1.178], [-3.846, 6.662, 1.178], [1.923, 3.331, 1.178], [0.0, 6.662, 1.178], [0.0, 4.442, 1.963], [1.923, 1.11, 1.963], [3.846, 4.442, 1.963], [5.77, 1.11, 1.963], [0.0, 4.442, 4.318], [1.923, 1.11, 4.318], [3.846, 4.442, 4.318], [5.77, 1.11, 4.318], [1.923, 5.552, 5.104], [3.846, 2.221, 5.104], [-1.923, 5.552, 5.104], [0.0, 2.221, 5.104], [1.813, 5.56, 7.436], [-0.004, 2.348, 7.46], [3.771, 2.198, 7.468], [-1.997, 5.517, 7.468], [7.648, 0.102, 8.12], [5.706, 3.281, 8.314], [1.942, 3.376, 8.401], [3.728, -0.033, 8.366], [1.811, 5.988, 10.07], [5.447, 1.952, 10.334], [0.539, 0.197, 10.366], [-1.185, 5.089, 10.552], [2.355, 3.096, 10.785], [3.842, 4.949, 11.554], [-0.382, 2.863, 11.695], [3.97, 0.213, 11.813], [6.375, 0.41, 12.426], [1.601, 1.158, 12.462], [4.498, 2.772, 12.598], [1.367, 4.561, 12.701], [-1.402, 5.022, 13.603], [-0.383, 2.133, 14.22], [3.437, 5.495, 14.284], [4.44, 0.586, 14.336], [2.484, 2.747, 14.879], [0.679, 4.958, 15.746], [1.483, 0.08, 15.737], [5.36, 3.226, 15.764], [6.359, 0.538, 16.527], [0.53, 2.775, 17.196], [3.485, 4.452, 17.145], [3.479, 1.061, 17.192], [-1.344, 4.998, 17.931], [0.692, 0.583, 18.673], [1.535, 5.464, 18.706], [5.35, 2.299, 18.678], [2.532, 2.769, 19.423], [4.357, 4.965, 20.16], [3.503, 0.049, 20.139], [-0.292, 3.263, 20.136], [6.382, 0.555, 20.88], [4.51, 2.747, 21.66], [1.564, 1.046, 21.651], [1.552, 4.474, 21.636], [-1.294, 4.956, 22.339]]}}, {"contact_face": "(111)", "contact_strains_percent": [2.5, 2.5], "area_angstrom2": 51.3, "formula": "In8Nb30Si63", "electron_barrier_eV": 0.42, "hole_barrier_eV": 0.7, "interface_energy_J_per_m2": -0.17, "depth_of_the_deepest_atom_whose_bonding_differs_from_the_bulks_angstrom": 4.0, "k_mesh": [4, 4, 1], "largest_force_eV_per_angstrom": 0.108, "relaxation_settled": true, "thickest_mixed_layer_angstrom": 2.5, "contact_atoms": 38, "contact_atoms_over_3.6_angstrom_from_the_semiconductors": 21, "structure_from_the_learned_potential": {"lattice_angstrom": [[7.693, 0.0, 0.0], [-3.846, 6.662, 0.0], [0.559, 1.577, 37.437]], "species": ["Nb", "Nb", "Nb", "In", "Nb", "Nb", "Nb", "In", "Nb", "Nb", "Nb", "Si", "Si", "Si", "Si", "Si", "Nb", "Si", "Si", "Nb", "Si", "Si", "Si", "Si", "Si", "Si", "Si", "Si", "Si", "Si", "Si", "Si", "Si", "Si", "Si", "Si", "Si", "Si", "Si", "Si", "Si", "Si", "Si", "Si", "Si", "Si", "Si", "Si", "Si", "Si", "Si", "Si", "Si", "Si", "Si", "Si", "Si", "Si", "Si", "Si", "Si", "Si", "Si", "Si", "Si", "Si", "Si", "Si", "Nb", "Si", "Si", "Si", "Si", "Si", "Si", "Si", "Si", "Nb", "Nb", "Nb", "In", "Nb", "Nb", "Nb", "In", "Nb", "Nb", "Nb", "In", "Nb", "Nb", "Nb", "In", "Nb", "Nb", "Nb", "In", "Nb", "Nb", "Nb", "In"], "cartesian_positions_angstrom": [[4.55, 5.155, -15.701], [1.506, 3.401, -15.69], [5.401, 0.264, -15.679], [-1.334, 2.955, -14.798], [-0.352, 5.734, -14.218], [0.646, 0.756, -14.214], [3.526, 2.321, -14.169], [2.515, 5.119, -13.553], [-2.396, 4.82, -12.565], [0.567, 2.964, -12.52], [5.555, 1.167, -12.458], [2.567, 0.694, -12.349], [0.176, 0.348, -11.631], [0.135, 5.288, -11.607], [3.886, 2.901, -11.531], [-1.41, 3.224, -10.721], [2.708, 4.991, -10.55], [1.83, 2.306, -10.366], [4.771, 0.236, -10.189], [-1.822, 6.361, -9.974], [3.694, 6.56, -8.432], [-1.815, 3.411, -8.364], [1.892, 3.482, -8.255], [3.875, 0.16, -8.031], [1.816, 1.204, -7.537], [3.896, 4.426, -7.492], [5.872, 1.234, -7.434], [0.009, 4.557, -7.421], [1.923, 1.11, -5.104], [0.0, 4.442, -5.104], [5.77, 1.11, -5.104], [3.846, 4.442, -5.104], [3.846, 2.221, -4.318], [1.923, 5.552, -4.318], [0.0, 2.221, -4.318], [-1.923, 5.552, -4.318], [3.846, 2.221, -1.963], [1.923, 5.552, -1.963], [0.0, 2.221, -1.963], [-1.923, 5.552, -1.963], [-1.923, 3.331, -1.178], [-3.846, 6.662, -1.178], [1.923, 3.331, -1.178], [0.0, 6.662, -1.178], [-1.923, 3.331, 1.178], [-3.846, 6.662, 1.178], [1.923, 3.331, 1.178], [0.0, 6.662, 1.178], [0.0, 4.442, 1.963], [1.923, 1.11, 1.963], [3.846, 4.442, 1.963], [5.77, 1.11, 1.963], [0.0, 4.442, 4.318], [1.923, 1.11, 4.318], [3.846, 4.442, 4.318], [5.77, 1.11, 4.318], [1.923, 5.552, 5.104], [3.846, 2.221, 5.104], [-1.923, 5.552, 5.104], [0.0, 2.221, 5.104], [-1.96, 5.539, 7.417], [1.917, 5.501, 7.449], [-0.002, 2.179, 7.474], [3.766, 2.244, 7.486], [-1.945, 3.281, 8.216], [3.856, 0.001, 8.226], [3.761, 6.64, 8.41], [1.819, 3.319, 8.447], [-1.722, 5.742, 9.964], [2.229, 1.586, 10.356], [0.677, 4.644, 10.364], [-1.497, 3.169, 10.522], [3.299, 6.449, 10.801], [4.521, 4.4, 11.742], [3.843, -0.021, 11.76], [0.64, 2.701, 11.833], [3.15, 2.35, 12.442], [5.974, 1.664, 12.561], [1.999, 5.019, 12.597], [1.272, 0.162, 12.68], [-0.794, 4.507, 13.726], [4.024, 0.656, 14.297], [4.037, 3.971, 14.312], [1.189, 2.331, 14.356], [6.928, 0.074, 14.918], [5.947, 2.751, 15.833], [1.251, 4.547, 15.838], [-1.78, 6.268, 15.844], [3.098, 2.303, 16.592], [4.058, 5.056, 17.252], [4.99, 0.082, 17.264], [0.214, 1.76, 17.273], [-0.761, 4.518, 18.033], [2.096, 4.029, 18.782], [2.09, 0.568, 18.788], [5.09, 2.3, 18.781], [6.931, 0.071, 19.554], [0.225, 2.829, 20.309], [4.992, 4.519, 20.325], [0.215, 6.205, 20.313], [3.105, 2.302, 20.965]]}, "structure_relaxed_in_r2scan": {"lattice_angstrom": [[7.693, 0.0, 0.0], [-3.846, 6.662, 0.0], [0.58, 1.628, 37.383]], "species": ["Nb", "Nb", "Nb", "In", "Nb", "Nb", "Nb", "In", "Nb", "Nb", "Nb", "Si", "Si", "Si", "Si", "Si", "Nb", "Si", "Si", "Nb", "Si", "Si", "Si", "Si", "Si", "Si", "Si", "Si", "Si", "Si", "Si", "Si", "Si", "Si", "Si", "Si", "Si", "Si", "Si", "Si", "Si", "Si", "Si", "Si", "Si", "Si", "Si", "Si", "Si", "Si", "Si", "Si", "Si", "Si", "Si", "Si", "Si", "Si", "Si", "Si", "Si", "Si", "Si", "Si", "Si", "Si", "Si", "Si", "Nb", "Si", "Si", "Si", "Si", "Si", "Si", "Si", "Si", "Nb", "Nb", "Nb", "In", "Nb", "Nb", "Nb", "In", "Nb", "Nb", "Nb", "In", "Nb", "Nb", "Nb", "In", "Nb", "Nb", "Nb", "In", "Nb", "Nb", "Nb", "In"], "cartesian_positions_angstrom": [[4.532, 5.143, -15.678], [1.484, 3.386, -15.65], [5.346, 0.252, -15.648], [-1.362, 2.932, -14.834], [-0.411, 5.69, -14.25], [0.584, 0.756, -14.251], [3.506, 2.308, -14.142], [2.472, 5.107, -13.569], [-2.422, 4.746, -12.582], [0.56, 2.957, -12.562], [5.526, 1.132, -12.505], [2.507, 0.652, -12.379], [0.155, 0.307, -11.682], [0.013, 5.224, -11.582], [3.875, 2.886, -11.53], [-1.424, 3.154, -10.759], [2.581, 4.954, -10.648], [1.816, 2.314, -10.352], [4.694, 0.213, -10.224], [-1.89, 6.436, -9.972], [3.623, 6.5, -8.508], [-1.769, 3.399, -8.38], [1.947, 3.516, -8.236], [3.853, 0.211, -8.027], [1.779, 1.232, -7.565], [3.952, 4.442, -7.466], [5.888, 1.224, -7.439], [0.038, 4.594, -7.428], [1.923, 1.11, -5.104], [0.0, 4.442, -5.104], [5.77, 1.11, -5.104], [3.846, 4.442, -5.104], [3.846, 2.221, -4.318], [1.923, 5.552, -4.318], [0.0, 2.221, -4.318], [-1.923, 5.552, -4.318], [3.846, 2.221, -1.963], [1.923, 5.552, -1.963], [0.0, 2.221, -1.963], [-1.923, 5.552, -1.963], [-1.923, 3.331, -1.178], [-3.846, 6.662, -1.178], [1.923, 3.331, -1.178], [0.0, 6.662, -1.178], [-1.923, 3.331, 1.178], [-3.846, 6.662, 1.178], [1.923, 3.331, 1.178], [0.0, 6.662, 1.178], [0.0, 4.442, 1.963], [1.923, 1.11, 1.963], [3.846, 4.442, 1.963], [5.77, 1.11, 1.963], [0.0, 4.442, 4.318], [1.923, 1.11, 4.318], [3.846, 4.442, 4.318], [5.77, 1.11, 4.318], [1.923, 5.552, 5.104], [3.846, 2.221, 5.104], [-1.923, 5.552, 5.104], [0.0, 2.221, 5.104], [-1.942, 5.531, 7.405], [1.925, 5.473, 7.443], [0.013, 2.171, 7.484], [3.777, 2.217, 7.493], [-1.935, 3.278, 8.213], [3.866, -0.038, 8.228], [3.777, 6.618, 8.39], [1.838, 3.305, 8.451], [-1.701, 5.711, 10.009], [2.2, 1.565, 10.442], [0.726, 4.605, 10.378], [-1.5, 3.13, 10.532], [3.312, 6.365, 10.777], [4.591, 4.375, 11.81], [3.819, -0.016, 11.782], [0.6, 2.701, 11.882], [3.117, 2.363, 12.516], [5.97, 1.66, 12.602], [2.009, 5.04, 12.647], [1.213, 0.137, 12.695], [-0.784, 4.492, 13.721], [4.043, 0.659, 14.308], [4.058, 4.006, 14.318], [1.17, 2.315, 14.411], [6.92, 0.09, 14.97], [5.934, 2.772, 15.849], [1.27, 4.554, 15.823], [-1.764, 6.311, 15.82], [3.105, 2.328, 16.607], [4.079, 5.095, 17.264], [4.996, 0.079, 17.281], [0.214, 1.798, 17.251], [-0.764, 4.553, 18.004], [2.088, 4.112, 18.788], [2.066, 0.587, 18.787], [5.115, 2.331, 18.766], [6.923, 0.113, 19.537], [0.192, 2.827, 20.237], [4.965, 4.581, 20.267], [0.225, 6.221, 20.256], [3.095, 2.345, 20.921]]}}], "notes_on_the_results": {"notes": ["in all of its cells the two crystals have mixed, so the interface isn't abrupt: the barrier there is that of the mixed layer found, and not of the contact's own crystal and face, and the interface energy includes the heat of that reaction, as far as this thin cell and short search let it go"]}, "run_times": ["structure search with the learned potential PET-MAD, 2 runs (101 to 104 atoms): 629 to 638 s each on 16 vCPUs (AMD EPYC).", "r²SCAN relaxation in our DFT code, 2 runs (101 to 104 atoms): 80 to 120 s each on 16 vCPUs (AMD EPYC).", "r²SCAN single point in our DFT code (104 atoms): 316 s on 16 vCPUs (AMD EPYC).", "r²SCAN single point in our DFT code (101 atoms): 102 s on 16 vCPUs (Intel Xeon)."]}